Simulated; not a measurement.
{"formula": "AgInS2", "space_group": "R-3m", "property": "Bader charges", "method": {"name": "r²SCAN, with Bader's analysis of the density", "program": "our DFT code", "known_error": "In our tests on over 100 crystals, our DFT code's and VASP's mean charges of an element differed by 0.01 e in the median, and by about 0.3 e at most, in perchlorates, where our DFT code's match a calculation with all the electrons."}, "notes": ["A Bader charge is not an oxidation state: in a salt it's usually smaller, and in an alloy it also counts how the atoms share the space.", "Our own script averages the atoms' charges, and gives any maximum of the density on a bond between two like atoms of a non-metal or metalloid to those atoms.", "The remaining notes are on the crystal's structure and ground state.", "The measured crystal that matches it was made under high pressure, and may be only metastable at normal pressure.", "A real form can lie above another if it is made at high pressure or temperature. DFT can also misrank two forms, as r²SCAN puts rutile above anatase, and hcp Co above bcc.", "r²SCAN puts Cu's and Ag's filled d levels too high, so such a compound's gap is typically 0.6 to 1.1 eV too narrow, and can close."], "structure": {"cell": {"a": 3.787, "c": 19.266}, "sites": [["Ag", "3a", 0, 0, 0], ["In", "3b", 0, 0, 0.5], ["S", "6c", 0, 0, 0.2442]], "relaxed_in": "r²SCAN", "starting_structure": "a calculated one from the Materials Project"}, "values": {"mean_charges_e": {"Ag": 0.53, "In": 1.42, "S": -0.98}, "mean_basin_volumes_Å3": {"Ag": 18.5, "In": 15.1, "S": 23.1}}, "ground_state": {"method": "r²SCAN", "program": "our DFT code", "energy_above_hull_meV_per_atom": 44, "magnetic_order": "none"}, "notes_on_the_results": {"notes": ["The remaining notes are on the crystal's structure and ground state.", "The crystal lies 44 meV per atom above another structure of this formula, a measured one (COD 1509402) in space group I-42d."]}, "run_times": {"this_property": ["Our DFT code, r²SCAN single point with Bader charges (4 atoms, 500 k-points): 5 s on 4 vCPUs (AMD EPYC)."]}}